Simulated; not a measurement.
{"formula": "Na2Ti2As2O", "space_group": "I4/mmm", "property": "sound speeds, the Debye temperature, and rough estimates of the thermal conductivity", "method": {"name": "Christoffel's equation for sound, starting from the crystal as relaxed in r²SCAN+D4", "program": "dft", "run_in": "r²SCAN+D4", "by_quantity": ["Debye temperature, longitudinal speed of sound, transverse speed of sound: r²SCAN+D4, from the elastic constants"], "in_general": "The elastic constants, from strained cells in the ground state's own method, give the speeds and the Debye temperature. Cahill's model gives the conductivity of a glass, and Slack's formula a rough one for the crystal, with no scattering calculated and the anharmonicity guessed from Poisson's ratio. In our test on 51 measured crystals, with r²SCAN's elastic constants, Slack's was typically off by a factor of 2.6, either way. The ground state's own program gives the stresses. Our own scripts fit the elastic constants to them, and apply the published formulas."}, "values": {"longitudinal_sound_speed_of_a_polycrystal_in_km/s": 5.52, "shear_sound_speed_of_a_polycrystal_in_km/s": 3.18, "Debye_mean_of_the_sound_speeds_in_km/s": 3.45, "highest_sound_speed_in_any_direction_in_km/s": 6.93, "lowest_sound_speed_in_any_direction_in_km/s": 2.65, "acoustic_impedance_of_a_polycrystal_in_MRayl": 22.6, "Debye_temperature_from_the_elastic_constants_in_K": 393, "least_lattice_thermal_conductivity_at_300_K_by_Cahill's_model_in_W/(m_K)": 0.87, "lattice_thermal_conductivity_at_300_K_by_Slack's_formula_in_W/(m_K)": 9.0}, "structure": {"cell": {"a": 4.057, "c": 15.148}, "sites": [["Na", "4e", 0, 0, 0.1814], ["Ti", "4c", 0, 0.5, 0], ["As", "4e", 0, 0, 0.3813], ["O", "2a", 0, 0, 0]], "relaxed_in": "r²SCAN+D4", "starting_structure": "a calculated one from the Materials Project"}, "notes_on_the_results": {"notes": ["Sound, from the elastic constants by the DFT code's r²SCAN+D4: in a polycrystal 5.52 km/s lengthwise and 3.18 in shear, from a bulk modulus of 69.2 GPa, a shear modulus of 41.6 GPa and a density of 4.10 g/cm³. Its acoustic impedance is 22.6 MRayl.", "The three waves' speeds in km/s are 6.26, 4.26 and 2.65 along a; 4.66, 2.65 and 2.65 along c. Over all directions they range from 2.65 to 6.93.", "Debye temperature: 393 K, from a mean speed of 3.45 km/s, which is over the single crystal's directions and weights the slowest waves most.", "Cahill's model gives 0.87 W/(m K) at 300 K for the conductivity that its lattice would have as a glass, which is roughly the least that it could have.", "Slack's formula gives 9 W/(m K) at 300 K, for 7 atoms in the primitive cell and a Grüneisen parameter of 1.50, which is only guessed from Poisson's ratio, 0.25. No scattering of phonons was calculated.", "A scan of these strained cells with the program dftd4 found no sharp step in D4."]}, "run_times": {"this_calculation": ["r²SCAN+D4 relaxation in a fixed cell for the elastic constants, 9 runs (28 atoms, 6×6×6 k-mesh, spin-polarised): from 1.8 min (2 steps) to 10 min (4 steps) on 16 vCPUs, summing to 53 min.", "dftd4, D4 dispersion coefficients under strain (28 atoms): 2 s on 4 vCPUs (AMD EPYC).", "Together these used 14 vCPU-hours."]}}